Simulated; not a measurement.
{"formula": "CaNi2Si", "space_group": "P6_3/mmc", "property": "electron–phonon coupling and superconductivity", "method": {"name": "Harmonic phonons and their coupling to the electrons by linear response in r²SCAN, without spin–orbit coupling, and then the isotropic Eliashberg equations, with an assumed μ* of 0.13, the conventional value (arXiv:cond-mat/9604124), which we take at the phonons' root mean square energy", "program": "dft", "known_error": "In our tests on 39 superconductors it gave 0.3 to 5.5 times the measured transition temperature, and typically 1.3 times, on 20 its λ was typically 1.5 times the value inferred from experiment, and a few metals that hardly superconduct, or don't, got transitions of up to 12 K."}, "notes": ["The mesh of phonons stands for a supercell 12 Å wide. The electrons' smearing of 0.4 eV, with which the phonons were calculated, can hide a weak charge-density wave. For the sums over the Fermi surface, the phonons and their coupling were interpolated onto a much denser mesh.", "The anisotropic transition temperature is from equations that let the gap vary over the Fermi surface, and follow the density of states away from the Fermi level.", "A transition temperature of zero means that none was found down to 0.1 K."], "caution": "Some of these results are doubtful; see the notes after them.", "values": {"electron_phonon_coupling_lambda": 0.34, "lambda_by_the_element_that_moves": {"Ca": 0.08, "Ni": 0.17, "Si": 0.09}, "three_lowest_branches_share_of_lambda_percent": 19, "most_strongly_coupled_share_of_the_zone_that_gives_half_of_lambda_percent": 37, "superconducting_temperature_K": 0.0, "superconducting_temperature_at_other_mu_star_K": {"0.10": 0.32, "0.16": 0}, "superconducting_temperature_anisotropic_K": 0.13, "sommerfeld_coefficient_with_phonon_enhancement_mJ_per_K2_per_mol_of_formula_units": 6.8, "states_of_both_spins_at_fermi_level_per_eV_per_atom": 0.54, "plasma_energy_eV": 5.6, "root_mean_square_fermi_speed_1e6_m_per_s": 0.61, "coupling_weighted_logarithmic_mean_phonon_energy_meV": 20, "coupling_weighted_root_mean_square_phonon_energy_meV": 23, "lambda_times_mean_square_phonon_energy_meV2": 180, "phonon_energy_below_which_half_of_lambda_lies_meV": 20, "highest_phonon_energy_meV": 50}, "structure": {"cell": {"a": 3.958, "c": 9.859}, "sites": [["Ca", "2c", "1/3", "2/3", 0.25], ["Ni", "4f", "1/3", "2/3", 0.5385], ["Si", "2a", 0, 0, 0]], "relaxed_in": "r²SCAN", "starting_structure": "a measured one from the Crystallography Open Database"}, "ground_state": {"method": "r²SCAN", "program": "dft", "energy_above_hull_meV_per_atom": 0, "magnetic_order": "none"}, "notes_on_the_results": {"notes": ["With an eighth of the points on the mesh for the Fermi surface, λ comes out 8% lower. That is usually mostly the coarser mesh's own error, and no error bar. The full mesh's density of states is within 3% of the converged one. The phonons' own mesh wasn't refined. At q = (0.5, 0, 0) and q = (0.5, 0, 0.5) in the reciprocal axes of the cell that is given, where a distortion would double the primitive cell, the phonons are merely interpolated, so an instability there could be missed."]}, "run_times": {"this_property": ["r²SCAN single point, 2 runs (8 atoms): 7 s (108 k-points) and 13 s (735 k-points) on 4 vCPUs (AMD EPYC).", "r²SCAN relaxation (8 atoms, 400 k-points, 5 steps): 17 s on 4 vCPUs (AMD EPYC).", "r²SCAN relaxation (8 atoms, 735 k-points, 5 steps): 9 s on 16 vCPUs (AMD EPYC).", "r²SCAN DFPT electron–phonon coupling with its ground state, Boltzmann resistivity and Eliashberg equations (8 atoms, 486 k-points, 18-point q-mesh, 9,216-point fine k- and q-mesh): 43 min on 60 vCPUs (Intel Xeon).", "Together these used 43 vCPU-hours."]}}